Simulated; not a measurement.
{"formula": "K8I3BrCl4", "space_group": "R-3m", "property": "refractive index and optical absorption", "method": {"name": "r²SCAN+rVV10 by independent particles, moved to HSE06's gap, without excitons, local fields, phonons or spin–orbit coupling", "program": "dft", "known_error": "In our tests on 54 crystals with direct gaps over 1.2 eV, it missed the refractive index measured below the gap by 3% on average, while Abbe numbers were about a quarter too high, and absorption near the edge was often only half the measured."}, "notes": ["If p, d or f levels of I form a band edge, spin–orbit coupling mixes them, which can shrink the spread between polarisations.", "The onsets rest on HSE06's gap, which is too narrow in such halides, and leave out excitons, which lower a real edge and so take back part of that error. In our tests on five, that gap lay from 1.5 eV under the measured edge of absorption to 0.3 above it.", "The remaining notes are on the crystal's structure and ground state.", "The gap of a halide in r²SCAN+rVV10 is typically 25 to 35% too narrow, by our tests.", "With spin–orbit coupling a gap in r²SCAN+rVV10 is usually too narrow, so it needn't be nearer the real one than the gap without."], "caution": "Some of these results are doubtful; see the notes after them.", "structure": {"cell": {"a": 9.272, "c": 22.8}, "sites": [["K", "6c", 0, 0, 0.2604], ["K", "18h", 0.1628, 0.8372, 0.5914], ["I", "9d", 0.5, 0, 0.5], ["Br", "3b", 0, 0, 0.5], ["Cl", "3a", 0, 0, 0], ["Cl", "9e", 0.5, 0, 0]], "relaxed_in": "r²SCAN+rVV10", "starting_structure": "a calculated one from the Alexandria database"}, "values": {"refractive_index_at_long_wavelengths": 1.64, "electronic_permittivity": 2.69, "refractive_index_at_589_nm": 1.67, "refractive_index_at_589_nm_by_polarisation": {"across c": 1.66, "along c": 1.67}, "birefringence_at_long_wavelengths": 0.005, "birefringence_at_589_nm": 0.005, "abbe_number": 35, "onset_of_direct_absorption_at_1_per_μm_eV": 5.11, "onset_above_band_gap_eV": 0.08, "onset_of_direct_absorption_at_10_per_μm_eV": 6.41, "direct_absorption_at_589_nm_per_μm": 0, "efficiency_of_an_ideal_solar_cell_0.5_μm_thick_by_direct_absorption_percent": 0.0}, "ground_state": {"method": "r²SCAN+rVV10", "program": "dft", "energy_above_hull_meV_per_atom": 19, "magnetic_order": "none"}, "notes_on_the_results": {"notes": ["Every transition is moved up by 0.55 eV, which makes the least direct gap 5.03 eV, as in HSE06. That is also its band gap. The calculated cell is nearly 4 copies of a smaller one, whose bands it folds together, so the least direct gap here may be an indirect gap of that smaller cell.", "The transition across r²SCAN+rVV10's least direct gap, at Γ in this cell's folded zone, is allowed: its Kane energy 2|p|²/m is 2.05 eV, as a mean over polarisations (3.1 across c and 0.00 along c). That is summed over the 2 transitions within about 0.03 eV of the lowest.", "Some polarisation reaches 1 per μm at 5.07 eV, and at 5.55 eV all of them do, a spread of 0.48 eV. By axis, it is first reached at 5.07 eV across c and 5.55 eV along c.", "Up to 12 eV, the mean ε₂, smoothed by 0.1 eV, has peaks of 4.1 at 7.4 eV and 4.4 at 9.6 eV.", "Spin–orbit coupling, which is left out, narrows the band gap by 0.31 eV, and may move the onsets by as much."]}, "run_times": {"this_property": ["HSE06 single point (16 atoms, 2×2×2 k-mesh): 16 s on 16 vCPUs (Intel Xeon).", "r²SCAN+rVV10 single point with independent-particle optics (16 atoms, 3×3×3 k-mesh, 176 bands, k·p interpolation between the k-points): 93 s on 4 vCPUs (Intel Xeon).", "r²SCAN+rVV10 single point with independent-particle optics (16 atoms, 3×3×3 k-mesh, 1 k-point for the optics, 45 empty bands): 55 s on 4 vCPUs (Intel Xeon).", "Together these used 14 vCPU-minutes."]}}